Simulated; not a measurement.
{"formula": "Sr2NpO5(OH)", "space_group": "P1", "property": "effective masses", "method": {"name": "r²SCAN without spin–orbit coupling or phonons, as the bare bands' conductivity masses, averaged over each edge's carriers at 300 K", "program": "The DFT code and BoltzTraP2 26.3.1"}, "notes": ["A carrier's mass is the harmonic mean over directions.", "The distance to the next band is the least at one k-point, among the states within 0.1 eV of the edge.", "A density-of-states mass gives the effective density of states at 300 K, and can lie under the conductivity mass where a band isn't parabolic.", "Values are capped at 50 mₑ. A heavier mass is only rough, and the interpolation's noise can make it far too light.", "In reality an actinide's 5f bands are much changed by spin–orbit coupling and by correlation, which are left out, so the figures for any edge that is made of them are only a rough guide.", "Coordinates of k are in the reciprocal axes of the conventional cell.", "The remaining notes are on the crystal's structure and ground state.", "Where empty 5f levels set the gap, that in r²SCAN can be far narrower than a hybrid functional's, and we haven't tested it against measurement.", "With spin–orbit coupling a gap in r²SCAN is usually too narrow, so it needn't be nearer the real one than the gap without."], "caution": "Some of these results are doubtful; see the notes after them.", "values": {"electron_mass_mₑ": "over 50", "electron_masses_by_direction_mₑ": {"at 2° from a": 26, "at 21° from b": "over 50", "at 6° from the normal to the ab plane": "over 50"}, "electron_density_of_states_mass_mₑ": 29, "effective_density_of_conduction_states_at_300_K_per_cm3": 3.9e+21, "conduction_bottom_at": "zone-boundary point k = (0.5, −0.5, 0)", "distance_to_the_next_conduction_band_eV": 0.65, "hole_mass_mₑ": 7.0, "hole_masses_by_direction_mₑ": {"at 21° from the normal to the ab plane": 4.1, "at 10° from [110]": 9.3, "at 24° from [1−10]": 13}, "hole_density_of_states_mass_mₑ": 12, "effective_density_of_valence_states_at_300_K_per_cm3": 1.1e+21, "valence_top_at": "near k = (0.38, 0.2, −0.08)", "distance_to_the_next_valence_band_eV": 0.05}, "structure": {"cell": {"a": 4.736, "b": 6.139, "c": 6.278, "alpha": 106.01, "beta": 106.05, "gamma": 112}, "sites": [["Sr", "1a", 0, 0, 0], ["Sr", "1a", 0.1212, 0.4147, 0.6512], ["Np", "1a", 0.5611, 0.6912, 0.3125], ["O", "1a", 0.015, 0.9482, 0.3873], ["O", "1a", 0.1232, 0.4652, 0.2736], ["O", "1a", 0.4119, 0.8122, 0.0564], ["O", "1a", 0.4512, 0.3837, 0.0179], ["O", "1a", 0.6436, 0.0335, 0.633], ["O", "1a", 0.7257, 0.6002, 0.5895], ["H", "1a", 0.4255, 0.0278, 0.5912]], "relaxed_in": "r²SCAN", "starting_structure": "a calculated one from the Alexandria database"}, "ground_state": {"method": "r²SCAN", "program": "dft", "energy_above_hull_meV_per_atom": 76, "magnetic_order": "none"}, "notes_on_the_results": {"notes": ["Electrons, whose edge lies at the zone-boundary point k = (0.5, −0.5, 0): 26.3 mₑ at 2° from a, 270 at 21° from b and 700 at 6° from the normal to the ab plane, with a harmonic mean of 69. Their density-of-states mass, with all bands and valleys, is 29.0 mₑ. At the edge's own wavevector, the next band lies 0.72 eV higher. Among the states within 0.1 eV of the edge, that vertical distance falls to about 0.65 eV.", "The gap of these bands, 1.45 eV, is well under HSE06's with spin–orbit coupling, 2.73, so their edges may be other states than the real ones, or have other shapes."], "on_the_method": {"known_error": "We have no test on bands as narrow as its electrons' and holes', whose masses depend strongly on the functional, and whose real carriers often hop as small polarons."}}, "run_times": {"this_property": ["r²SCAN single point with band energies, 4 runs (10 atoms, 72 k-points): from 12 s (bands at 190 k-points) to 19 s (bands at 320 k-points) on 16 vCPUs, summing to 61 s.", "r²SCAN single point with band energies, 2 runs (10 atoms, 72 k-points): 20 s (bands at 1 k-point) and 27 s (bands at 14 k-points) on 4 vCPUs (Intel Xeon).", "BoltzTraP2, band interpolation and Boltzmann transport (10 atoms, 4 bands, 464 irreducible k-points): 11 s on 4 vCPUs (Intel Xeon).", "Together these used 20 vCPU-minutes."]}}